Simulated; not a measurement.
{"film": "amorphous In–Ga oxide (In:Ga = 1:5)", "defect": "one added H", "method": "Plane-wave PAW DFT in VASP 6.6.1, with the potentials In_d, Ga_d_GW, Zn, O and H, at 450 eV, in a periodic amorphous cell of about 72 metal atoms, made self-consistent at the one k-point (¼, ¼, ¼). Each run begins with a rough one in PBEsol, which in a charged cell gives a BRMIX warning, as it starts from neutral atoms. Every run is a single point at a structure that r²SCAN relaxed in our DFT code, in a cell that a learned potential had quenched. A defect's structure is a minimum from a search about one site. It needn't be the lowest there, nor its charge the stable one. The cell has one defect for about 100 O, and a uniform background cancels any charge. Its O are matched to the perfect film's by the least movement, which also names any vacant site, and a distance from the defect is from the nearest of that site and its H. The O K edge is the absorption of X-rays by one O's 1s electron, in the dipole approximation, as the mean of three polarisations. The cell is made self-consistent, without spin, with a whole 1s electron or half of one taken from that O and from the cell, in the meta-GGA r²SCAN or LAK. With that density held, the empty levels are found at four special k-points. A line's energy is its level, plus the cost in total energy of the whole hole in the same functional, plus one constant for each method, which puts crystalline ZnO's highest peak at 537.6 eV, the median of seven published spectra, which span 1.1 eV. Lines are Gaussians, 1 eV wide at half height, and there are no vibrations or excitations of a second electron. Everything is for 528 to 548 eV. The edge is where the cross-section first reaches 0.25 Mb, the mean energy is weighted by it, and a peak is a maximum that stands out by 3% of the highest. An initial-state shift is the depth of r²SCAN's 1s level with no hole, less the mean in the perfect cell. For that, the levels of the half of the atoms that lie furthest from the defect are aligned with the perfect cell's. The O is the hydroxyl's, or at a vacancy the one within 4 Å whose level the vacancy changes most, up or down. It's compared with the O at the same site of the perfect film. A film's spectrum would be the mean over all its O. The initial-state shifts aren't corrected for the charged defect's periodic images or background. In, Ga and Zn count as bonded to O within 2.65, 2.35 and 2.5 Å, and to H within 2.45, 2.2 and 2.25, and H to O within 1.3.", "film's_making": "The film is modelled by 8 cubic, periodic and stoichiometric cells of 180 atoms, with no surface and no hydrogen of their own. A learned potential cooled each from a melt, at 10 K/ps from 1,900 to 700 K, at no pressure. r²SCAN relaxed the cells to zero pressure, though a cube keeps a shear stress of about 1 GPa, and aged them: it put a vacancy (neutral, and +2) or a proton at each O, or a hydride beside each metal atom, relaxed, undid that and relaxed again, and kept any form that was over 0.04 eV lower with no O–O or metal–metal bond. A wider search can still find lower ones. A sputtered or ALD film isn't made so, and its structure may differ.", "known_errors": "At three sites in r²SCAN with a whole hole, a 3×3×3 mesh in place of the four k-points changed the cross-section by 1% on average, and moved the edge and peaks by at most 0.1 eV, though a faint peak can come or go. No larger cell was tried, and no second code has repeated a spectrum.", "lab_check": "Six measured peaks of crystalline β-Ga₂O₃, In₂O₃ and Mg(OH)₂ were compared with our nearest ones. On the scale that we had fixed beforehand, from the highest peaks of ZnO and MgO, r²SCAN's with a whole hole were 1.0 eV off on average, or 30% of the peaks' spacing, which misses our bar of 15%. That matched different peaks of MgO, so after seeing the spectra we set the scale here on ZnO alone. On it the miss is 0.5 eV (15%) with a whole hole in either functional, which is no fresh test. Half a hole does as well on the oxides, but gives no separate first peak in the hydroxide. The heights weren't checked, and we found no measured spectrum of a film like these or of a defect.", "series": "O K edges: added H atoms in amorphous In–Ga oxide (In:Ga = 1:5)", "cell": {"name": "cell 1, site 151", "atoms_with_no_defect": "In12 Ga60 O108", "side_Å": 12.97, "film's_density_g/cm³": 5.5}, "charge": "+1", "hydrogen_is": "a hydroxyl", "atoms_within_4_Å_of_the_defect_or_described_below,_by_their_numbers_in_this_cell,_xyz_in_Å": "H 180: 0.00 0.00 0.00; O 166: -0.02 -0.92 0.38; O 93: 0.20 1.56 -0.60; Ga 55: -1.61 -0.83 1.52; Ga 16: -0.21 2.20 1.12; In 11: 0.78 -1.95 -1.32; O 133: -0.58 0.83 2.33; O 171: -2.54 0.19 0.12; O 90: 2.46 0.60 0.88; Ga 30: 2.03 -1.12 1.52; Ga 51: -2.38 -0.26 -1.70; O 158: -1.15 -1.51 -2.28; In 0: 2.52 1.10 -1.14; O 142: 1.70 -0.34 -2.44; O 99: 2.41 -2.16 0.06; O 122: 0.84 -1.45 2.87; Ga 26: -0.05 2.74 -2.02; O 136: -1.90 2.89 1.36; O 151: -2.48 -2.49 1.33; O 82: 1.26 3.19 1.62; O 101: -2.49 1.26 -2.78; Ga 29: 0.34 0.09 3.97", "O": "atom 166", "is": "a hydroxyl's O", "neighbours_(and_how_many_O_each_metal_has)": "Ga at 1.96 Å (5 O), In at 2.15 Å (6 O); H at 0.995 Å", "from_the_defect_Å": 1.0, "in_the_perfect_film": "Ga at 1.84 Å (5 O), Ga at 1.98 Å (5 O), In at 2.07 Å (6 O)", "moved_from_there_Å": 0.34, "initial-state_shift_in_r²SCAN_eV": 1.01, "of_which_the_change_from_the_perfect_film_eV": 1.59, "absorption_in_the_perfect_film": {"cross-section_in_Mb_at_every_0.5_eV_from_528_eV": {"r²SCAN, whole hole": "0.00 0.00 0.00 0.00 0.00 0.00 0.02 0.07 0.20 0.47 0.78 0.94 0.99 0.87 0.70 0.68 0.72 0.68 0.58 0.51 0.50 0.56 0.65 0.71 0.75 0.78 0.71 0.71 0.74 0.66 0.54 0.48 0.47 0.44 0.36 0.30 0.27 0.26 0.27 0.29 0.30", "r²SCAN, half a hole": "0.00 0.00 0.00 0.00 0.00 0.02 0.05 0.10 0.21 0.36 0.55 0.80 1.01 1.03 0.89 0.77 0.76 0.75 0.65 0.60 0.59 0.63 0.67 0.70 0.85 0.97 0.90 0.90 0.95 0.87 0.71 0.67 0.65 0.54 0.43 0.36 0.33 0.33 0.33 0.35 0.37", "LAK, whole hole": "0.00 0.00 0.00 0.00 0.00 0.01 0.03 0.09 0.22 0.50 0.78 0.92 0.94 0.82 0.70 0.72 0.73 0.66 0.56 0.48 0.47 0.52 0.62 0.68 0.72 0.76 0.70 0.67 0.68 0.61 0.53 0.49 0.48 0.45 0.35 0.29 0.26 0.26 0.27 0.27 0.29"}, "peaks_in_eV_(and_Mb)": {"r²SCAN, whole hole": "533.9 (1.00), 536.0 (0.72), 540.4 (0.78), 541.9 (0.75)", "r²SCAN, half a hole": "534.2 (1.05), 540.5 (0.97), 542.0 (0.95)", "LAK, whole hole": "533.8 (0.95), 535.8 (0.73), 540.4 (0.76)"}, "edge_eV": {"r²SCAN, whole hole": 532.12, "r²SCAN, half a hole": 532.14, "LAK, whole hole": 532.06}, "mean_energy_eV": {"r²SCAN, whole hole": 538.86, "r²SCAN, half a hole": 539.26, "LAK, whole hole": 538.82}}, "absorption_with_the_defect": {"cross-section_in_Mb_at_every_0.5_eV_from_528_eV": {"r²SCAN, whole hole": "0.00 0.00 0.00 0.00 0.00 0.00 0.00 0.00 0.00 0.01 0.03 0.10 0.32 0.70 0.94 0.96 0.92 0.84 0.81 0.87 1.04 1.18 1.10 0.97 0.98 1.04 0.95 0.78 0.70 0.61 0.51 0.54 0.55 0.46 0.40 0.37 0.35 0.34 0.31 0.27 0.26", "r²SCAN, half a hole": "0.00 0.00 0.00 0.00 0.00 0.00 0.00 0.00 0.00 0.02 0.05 0.13 0.29 0.51 0.73 0.91 0.91 0.75 0.61 0.58 0.67 0.79 0.88 0.96 1.15 1.40 1.41 1.32 1.24 0.95 0.76 0.76 0.75 0.65 0.55 0.51 0.49 0.44 0.38 0.34 0.32", "LAK, whole hole": "0.00 0.00 0.00 0.00 0.00 0.00 0.00 0.00 0.00 0.01 0.03 0.09 0.28 0.64 0.90 0.92 0.90 0.85 0.84 0.90 1.05 1.19 1.12 0.94 0.91 0.95 0.90 0.76 0.70 0.63 0.50 0.49 0.52 0.47 0.42 0.39 0.36 0.35 0.31 0.27 0.25"}, "peaks_in_eV_(and_Mb)": {"r²SCAN, whole hole": "535.2 (0.96), 538.6 (1.18), 540.5 (1.04), 543.7 (0.56)", "r²SCAN, half a hole": "535.7 (0.94), 540.7 (1.44)", "LAK, whole hole": "535.3 (0.93), 538.6 (1.20), 540.5 (0.95), 543.9 (0.52)"}, "edge_eV": {"r²SCAN, whole hole": 533.89, "r²SCAN, half a hole": 533.9, "LAK, whole hole": 533.94}, "mean_energy_eV": {"r²SCAN, whole hole": 539.73, "r²SCAN, half a hole": 540.48, "LAK, whole hole": 539.77}}, "change_from_the_perfect_film_eV": {"edge": {"r²SCAN, whole hole": 1.76, "r²SCAN, half a hole": 1.77, "LAK, whole hole": 1.88}, "mean energy": {"r²SCAN, whole hole": 0.87, "r²SCAN, half a hole": 1.22, "LAK, whole hole": 0.95}}, "run_times": ["r²SCAN ground state, with core levels and field gradients, in VASP, 2 runs (180 to 181 atoms): 590 to 620 s each on 16 vCPUs (Intel Xeon).", "r²SCAN single point with a core hole, and its absorption at that density, in VASP, 2 runs (180 to 181 atoms): 2,967 to 3,367 s each on 16 vCPUs (AMD EPYC).", "r²SCAN single point with half a core hole, and its absorption at that density, in VASP, 2 runs (180 to 181 atoms): 1,549 to 2,315 s each on 16 vCPUs (AMD EPYC).", "LAK single point with a core hole, and its absorption at that density, in VASP, 2 runs (180 to 181 atoms): 2,717 to 3,614 s each on 16 vCPUs (Intel Xeon).", "LAK ground state, with core levels and field gradients, in VASP, 2 runs (180 to 181 atoms): 637 to 817 s each on 16 vCPUs (AMD EPYC)."]}